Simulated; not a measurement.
{"formula": "Sr2AlTiS5", "space_group": "Cmc2_1", "property": "magnetic ordering temperature, exchange couplings and magnons", "method": {"name": "r²SCAN fit to collinear orders' energies, with a classical Monte Carlo", "program": "The DFT code and UppASD 6.0.2", "known_error": "On insulators in our tests, it came within a quarter of the measured ordering temperature for 8 of 17, and was mostly too high."}, "notes": ["These values belong to the calculated collinear order, which may well not be the real one, and another order would have others.", "The couplings are from the energies of collinear orders, with the relaxed crystal held. 15 runs were made, in cells of up to 72 atoms. The k-meshes have 48 to 180 points.", "The model leaves out anisotropy, which can hold a collinear order against a small gain.", "The Curie–Weiss temperature is much rougher than an ordering temperature, and can have the wrong sign where couplings compete.", "A coupling's neighbours are the number of such pairs that an atom of its first site has, on average.", "With the same couplings, quantum spins S would have mean-field and Curie–Weiss temperatures (S + 1)/S times as large as these classical ones.", "The remaining notes are on the crystal's structure and ground state.", "r²SCAN can choose the wrong magnetic order, or give one to a crystal that really has none."], "caution": "Some of these results are doubtful; see the notes after them.", "values": {"neel_temperature_K": null, "mean_field_temperature_K": null, "curie_weiss_temperature_K": 8.7, "model_keeps_the_order": false, "magnon_bandwidth_meV": null, "mean_spins_with_what_they_induce_μB": {"Ti": 1.0}, "chief_couplings": [{"pair": "Ti–Ti", "distance_Å": 3.86, "neighbours": 2, "spins": "parallel", "J_meV": 3.31}, {"pair": "Ti–Ti", "distance_Å": 6.5, "neighbours": 4, "spins": "opposed", "J_meV": -0.33}, {"pair": "Ti–Ti", "distance_Å": 7.73, "neighbours": 2, "spins": "parallel", "J_meV": -1.54}, {"pair": "Ti–Ti", "distance_Å": 8.77, "neighbours": 4, "spins": "parallel", "J_meV": 0.0}]}, "structure": {"cell": {"a": 3.864, "b": 17.115, "c": 12.154}, "sites": [["Sr", "4a", 0, 0.1187, 0], ["Sr", "4a", 0, 0.1325, 0.3742], ["Al", "4a", 0, 0.4366, 0.249], ["Ti", "4a", 0, 0.2134, 0.6607], ["S", "4a", 0, 0.0535, 0.6474], ["S", "4a", 0, 0.2923, 0.0311], ["S", "4a", 0, 0.3104, 0.3056], ["S", "4a", 0, 0.35, 0.6819], ["S", "4a", 0, 0.5003, 0.4059]], "relaxed_in": "r²SCAN", "starting_structure": "a calculated one from the Alexandria database"}, "ground_state": {"method": "r²SCAN", "program": "dft", "energy_above_hull_meV_per_atom": 40, "magnetic_order": "antiferromagnetic"}, "notes_on_the_results": {"notes": ["They are fitted to E = −Σ J e·e over pairs of unit vectors, so a positive J favours parallel spins. There are 4 couplings, out to 8.8 Å, which take in those of longer bonds. The fit misses the energies by 0.04 meV per spin, where those energies span 7.3 meV per spin.", "All of one atom's couplings add up to: Ti +4.88 meV. In such a sum each counts as positive where it favours this order. In the model, parallel spins lie 1.3 meV per spin above this order, with the structure held.", "Cooled in UppASD, the model ends in a spiral or canted state, 0.58 meV per spin below this order. That gain is 19.1% of the cooled state's energy. In that state the Ti–Ti pairs at 3.86 Å that are parallel in this order have a mean cosine of +0.57, and the Ti–Ti pairs at 7.73 Å that are parallel in this order have a mean cosine of −0.35.", "In a classical Monte Carlo (UppASD) the cooled state orders at 6.7 K, against 23 K in mean field. Since that state isn't the collinear order that was calculated, neither of its temperatures is given as a value. In one direction its order has next to no stiffness, since its layers or chains are hardly coupled or since couplings cancel, and a lone layer or chain of such spins never quite orders. So the Monte Carlo's figure is only an estimate: the temperature at which the order spreads across the finite sample that was simulated, or across one of its layers. Whether and where the real crystal orders would depend on its anisotropy and on quantum fluctuations, which are left out.", "The remaining notes are on the crystal's structure and ground state.", "Without a U, the gap in r²SCAN of a compound with moments on an open d shell can be several times too narrow."]}, "run_times": {"this_property": ["r²SCAN single point, 8 runs (spin-polarised): from 2.7 min (18 atoms, 180 k-points) to 8.8 min (36 atoms, 84 k-points) on 4 vCPUs (Intel Xeon), summing to 47 min.", "r²SCAN single point, 7 runs (spin-polarised): from 2.7 min (54 atoms, 48 k-points) to 7.4 min (72 atoms, 48 k-points) on 16 vCPUs (Intel Xeon), summing to 35 min.", "UppASD, classical Heisenberg Monte Carlo temperature scan with the model's ground state (2 spins and 12 couplings per cell, supercells of some thousands of spins): 87 s on 16 vCPUs (AMD EPYC).", "Together these used 13 vCPU-hours."]}}